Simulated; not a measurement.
{"material": "amorphous As₄₄Se₅₆", "family": "selector and phase-change alloys", "design": {"base": "Se", "second": "As", "second_percent": 44, "third": null, "third_percent": 0, "fourth": null, "fourth_percent": 0}, "nominal_atomic_percent": {"As": 44.0, "Se": 56.0}, "method": "A learned potential (a NEP) cooled 6 melts of about 100 atoms (starting temperature 1200 K) at 0.7 K/ps, under 0.3 GPa, and another, PET-MAD, annealed them. r²SCAN+rVV10 then relaxed each glass's atoms and volume at 0 K. The melts were cooled under a load, which was chosen to bring six trial glasses near their measured densities. So fast a quench leaves more disorder than a real glass has, and the composition may really crystallise or unmix. The cells were relaxed in r²SCAN+rVV10 at one k-point, without spin, first by VASP and then more tightly by our DFT code, which moved a cell's atoms by up to 1.34 Å. The density, the neighbours, the spectrum and HSE06's levels are our DFT code's, of the cells as it left them. The moduli, the formation energy and any dielectric constant are VASP's, of the cells as VASP had left them. A cell counts as relaxed if no force is over 0.15 eV/Å. A learned potential proposes how the ions follow a strain or a field, and directions in which it slides are pinned. That can leave one cell's modulus a fifth too high. The moduli are Voigt's averages, an upper bound. Neighbours are counted within 0.4 Å of the sum of their covalent radii but not across four-membered rings, and their means are over the atoms. The mean bond length averages each kind of bond's median. The formation energy is from the elements' crystals and molecules, whose runs had their own cutoff and k-meshes, with no correction. The electrons' responses are plain r²SCAN's. The spectrum is our DFT code's, of independent electrons on a 2×2×2 mesh, with the empty bands raised by HSE06's shift. Tauc's line is fitted where α is 100,000 to 400,000 per cm. The index is at 1550 nm, from that spectrum alone. The index leaves out the defects' absorption, below the Tauc gap or under 0.25 eV in r²SCAN. From that cut up to the foot of the range of Tauc's fit, or to 0.2 eV above the cut if that is higher, ε₂ is capped by a curve of Tauc's form, (1 − cut/E)², which is scaled to meet the spectrum there, so that ε₂ falls to zero with no step. That shape is a choice. The index's standard error holds the cut and the cap still. A nearly gapless cell's index can be a fifth from the others'. In plain r²SCAN the mean gap of the cells is 1.06 eV at Γ, but 0.99 eV on the spectrum's mesh, so a gap at Γ can overstate a cell's band gap.", "check_against_measurements": {"summary": "Against measurements on chalcogenide films and glasses, this method's mean error, and its root-mean-square error in a change, were: density 3% low and 4% (32 cases, and 1 with no value); Young's modulus 14% low and 20% (32 cases); index 7% high and 11% (18 cases); dielectric constant κ 4% high and 24% (8 cases, and 2 with no value); Tauc gap 22% low and 29% (27 cases). Over amorphous materials of all sorts, they were 1% high and 2% for 50 bond lengths, and 1% high and 13% for 53 coordination numbers. Between like materials the Tauc gap did no better than predicting no change. There were too few cases to judge dielectric constant κ. No formation energy or thermal conductivity was compared. The check didn't have the cap on the spectrum, or our DFT code's relaxation, spectra and levels, so the errors with those are untested.", "properties": {"density": {"bar": "met", "least_change_taken_as_resolved": "10%"}, "Young's modulus": {"bar": "missed, with an error in a change of 20%, against a bar of 13% and 44% for predicting no change", "least_change_taken_as_resolved": "22%"}, "refractive index": {"bar": "missed, with an error in a change of 11%, against a bar of 3.5% and 22% for predicting no change", "least_change_taken_as_resolved": "13%"}, "mean bond length": {"bar": "missed, with an error in a change of 2.7% among films, against a bar of 2% and 22% for predicting no change", "least_change_taken_as_resolved": "4%"}, "mean coordination number": {"bar": "missed, with an error in a change of 13% (15% among films), against a bar of 10% and 69% for predicting no change", "least_change_taken_as_resolved": "17%"}}, "failed": {"Tauc gap, between like materials": "an error in a change of 29%, against a bar of 9% and 24% for predicting no change"}}, "density_g_per_cm3": {"mean": 4.424, "standard_error": 0.024, "cells": 6}, "youngs_modulus_gpa": null, "refractive_index": {"mean": 2.857, "standard_error": 0.015, "cells": 6}, "static_dielectric_constant": {"mean": 10.505, "standard_error": 0.513, "cells": 3}, "tauc_gap_ev": {"mean": 1.549, "standard_error": 0.026, "cells": 6}, "mean_coordination": {"mean": 2.447, "standard_error": 0.004, "cells": 6}, "mean_bond_length_angstrom": {"mean": 2.428, "standard_error": 0.001, "cells": 6}, "formation_energy_ev_per_atom": {"mean": -0.034, "standard_error": 0.004, "cells": 6}, "reuss_lower_bound_on_youngs_modulus_gpa": null, "neighbours": {"As": {"As": {"number": 0.515, "median_distance_angstrom": 2.504}, "Se": {"number": 2.496, "median_distance_angstrom": 2.421}}, "Se": {"As": {"number": 1.961, "median_distance_angstrom": 2.421}, "Se": {"number": 0.042, "median_distance_angstrom": 2.351}}}, "spectrum": {"note": "Near and below the gap it includes the defect states that so fast a quench leaves. There one cell's transition can dominate, and so coarse a mesh can exaggerate it. Points that those lowest transitions dominate are left out.", "photon_energy_ev": [1.0, 1.5, 2.0, 2.5, 3.0, 3.5, 4.0, 4.5], "epsilon_2": [0.344, 0.195, 1.609, 4.863, 7.663, 9.237, 9.982, 10.123]}, "each_cells_hse06_gap_between_levels_at_gamma_ev": [0.523, 1.664, 1.742, 1.631, 1.729, 1.503], "hse06_shift_of_the_spectrum_ev": 0.465, "each_cells_refractive_index": [2.839, 2.803, 2.842, 2.878, 2.908, 2.871], "notes_on_the_results": {"why_null": "Values of youngs_modulus_gpa and reuss_lower_bound_on_youngs_modulus_gpa that aren't known to be sound are left out.", "remarks": ["Cell 1 gave no response to a field. As VASP had left it, its gap in r²SCAN is under 0.25 eV, which is too narrow for a finite field.", "HSE06's highest filled and lowest empty levels at Γ may be a defect's.", "HSE06's shift is how much further apart it puts the six levels on each side of the gap, on average, than r²SCAN does.", "Tauc's line is fitted to the cells' mean r²SCAN spectrum of independent electrons, raised by HSE06's shift, where α is 100,000 to 400,000 cm⁻¹.", "The cells that have a spectrum have a mean density of 4.424 g/cm³.", "The index depends on the place and the shape of its cut. With a linear ramp from 0.2 eV below the cut to 0.2 eV above it, in place of the cap, it would be 2.860."]}, "run_times": ["melt and quench on a learned NEP in LAMMPS, and an anneal on PET-MAD-S 1.6, 6 runs (100 atoms): 860 to 1,856 s each on 4 vCPUs (AMD EPYC).", "r²SCAN+rVV10 relaxation in our DFT code, 6 runs (100 atoms): 156 to 411 s each on 8 vCPUs (Intel Xeon).", "r²SCAN optical spectrum and HSE06 levels in our DFT code, 6 runs (100 atoms): 120 to 185 s each on 16 vCPUs (AMD EPYC, Intel Xeon)."]}